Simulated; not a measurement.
{"formula": "MnCr2S4", "space_group": "Fd-3m", "property": "pair of antisites", "of": {"defect": "Cr and Mn on each other's sites", "charge": 0}, "method": {"name": "r²SCAN supercell, relaxed in a fixed cell", "program": "dft", "known_error": "It wasn't checked against measurement; in our tests larger cells changed it by up to 0.52 eV, and may change it by more where the two atoms aren't neighbours or leave their sites."}, "notes": ["Two nearby atoms of unlike elements, from among Cr and Mn, were exchanged in a ferrimagnetic supercell of 70 atoms that repeats every 10.1 Å, and all atoms were relaxed in the fixed cell.", "Only the neutral defect was calculated, though in a crystal with a gap a charged one may cost less.", "The remaining notes are on the crystal's structure and ground state.", "r²SCAN can choose the wrong magnetic order, or give one to a crystal that really has none."], "caution": "The crystal's structure or ground state is in some doubt; see the notes after the results.", "values": {"energy_to_exchange_two_nearby_atoms_eV": 1.44}, "structure": {"origin_choice": 2, "cell": {"a": 10.104}, "sites": [["Mn", "8a", 0.125, 0.125, 0.125], ["Cr", "16d", 0.5, 0.5, 0.5], ["S", "32e", 0.2612, 0.2612, 0.2612]], "relaxed_in": "r²SCAN", "starting_structure": "a measured one from the Crystallography Open Database"}, "ground_state": {"method": "r²SCAN", "program": "dft", "energy_above_hull_meV_per_atom": 0, "magnetic_order": "ferrimagnetic"}, "notes_on_the_results": {"notes": ["The cheapest pair is Cr–Mn (4.19 Å), whose exchange takes 1.44 eV.", "The mean distance to the atoms that were nearest to each site goes from 2.42 to 2.46 Å with Mn on Cr's site (6 S, which end at 2.40 to 2.60 Å) and from 2.38 to 2.35 Å with Cr on Mn's site (4 S).", "The exchanged atoms' moments: Mn +3.7 μB, against +4.1 on its own site; Cr +3.2 μB, against +2.8 on its own site. Each is counted in a sphere whose size follows the atom's shortest bond, so part of a change can come from that. The crystal's gap in r²SCAN is 1.45 eV, and the swap leaves 2.0 electrons in it, about 0.5 eV above the valence band, and 2.0 empty states in it, about 1.0 eV above the valence band. Further filled levels lie up to about 0.3 eV above the valence band.", "A learned potential (PET-OMat) gave DFT its first guesses, and found no other low minimum by pushing the atoms around this pair, leaving aside any in which it goes back. Also relaxed: another Cr–Mn (4.19 Å), 0.08 eV higher.", "The remaining notes are on the crystal's structure and ground state.", "Without a U, the gap in r²SCAN of a compound with moments on an open d shell can be several times too narrow."]}, "run_times": {"this_property": ["The learned potential PET-OMat, relaxations of a supercell with an antisite pair (70 atoms, 2 defect positions): 39 s on 16 vCPUs (AMD EPYC).", "r²SCAN relaxation in a fixed cell, 4 runs (70 atoms, 4 k-points, spin-polarised): from 40 s (4 steps) to 70 s (6 steps) on 16 vCPUs (AMD EPYC), summing to 3.2 min.", "r²SCAN single point, 6 runs (70 atoms, spin-polarised): from 27 s (4 k-points) to 2.5 min (3×3×3 k-mesh) on 16 vCPUs (AMD EPYC), summing to 6.8 min.", "r²SCAN single point, 2 runs (14 atoms, spin-polarised): 9 s (20 k-points) and 21 s (135 k-points) on 4 vCPUs (AMD EPYC).", "Together these used 2.9 vCPU-hours.", "Its runs, timed or not, include those on the perfect crystal."]}}